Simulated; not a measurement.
{"formula": "AgAlSe2", "space_group": "I-42d", "property": "lattice thermal conductivity", "of": {"temperature_K": 600}, "method": {"name": "the phonons' Boltzmann equation with three-phonon, four-phonon and isotope scattering, and wave-like tunnelling between branches, on forces from r²SCAN", "program": "The DFT code, phono3py 4.13 and FourPhonon 1.3, with our own scripts for the force constants", "known_error": "In our tests near 300 K, some in PBEsol, crystals that were too anharmonic for this method or had imaginary modes came out at 0.3 to 4 times the measured value."}, "notes": ["Wavevectors q are in the reciprocal axes of the conventional cell.", "The remaining notes are on the crystal's structure and ground state.", "r²SCAN puts Cu's and Ag's filled d levels too high, so such a compound's gap is typically 0.6 to 1.1 eV too narrow, and can close."], "caution": "Some of these results are doubtful; see the notes after them.", "structure": {"cell": {"a": 6.001, "c": 10.935}, "sites": [["Ag", "4a", 0, 0, 0], ["Al", "4b", 0, 0, 0.5], ["Se", "8d", 0.2875, 0.25, 0.125]], "relaxed_in": "r²SCAN", "starting_structure": "a measured one from the Crystallography Open Database"}, "values": {"conductivity_W_per_m_K": null}, "ground_state": {"method": "r²SCAN", "program": "dft", "energy_above_hull_meV_per_atom": 0, "magnetic_order": "none"}, "notes_on_the_results": {"notes": ["The conductivity isn't settled at 600 K, since in displacements as large as thermal motion's the cubic forces are 30.6% of the harmonic ones, and we trust this perturbation theory only up to 30%. The fitted force constants give no imaginary phonon.", "Its phonons' widths are on average 10.6% of their frequencies, where we trust this perturbation theory only up to 8%. Without four-phonon scattering, whose calculated rates are unsure once they are so high, the mean width would be 6.8%. The solution itself came to 0.45 W/(m K), as a mean over directions. That and the figures below may be far off, and count as no values. In our tests, crystals that were too anharmonic mostly came out at 0.4 to 0.9 times their measured conductivities, but CuI at 4 times. The force constants were fitted to the forces in 140 randomly displaced supercells, with Born charges found by perturbation theory with r²SCAN.", "By direction, the solution came to 0.47 W/(m K) in the plane of a and b, and 0.41 along c.", "The heat capacity is 1.65 MJ/(m³ K). In displacements as large as classical thermal motion's, the cubic forces are 31% of the harmonic ones. The strongest bonds set that figure, which says little of a loosely held atom. Over all the modes, most of which carry little heat, the phonons' widths are on average 10.6% of their frequencies, and would be 6.8% without four-phonon scattering. Four-phonon collisions make 47% of the scattering of those that carry the heat.", "Half of the heat is carried by phonons below 34 cm⁻¹, and nine tenths below 180, in a spectrum that reaches 388 and whose widest gap runs from 216 to 330. Half is carried by free paths of over 2.3 nm, in modes that hold 1.4% of the heat capacity. Half is carried by phonons that are faster than 1.4 km/s, and half by those that live longer than 1.8 ps. These medians follow whichever modes still carry the heat, so more scattering can raise them.", "By frequency, in steps of 50 cm⁻¹ from zero, the shares of the heat are 67, 12, 10, 3, 2, 0, 0 and 6%. By branch, counted from the lowest at each wavevector, the first 6 carry 23, 21, 11, 6, 9 and 4%, and the other 18 together 26%.", "These are the 8 modes with the largest shares of the heat on this mesh of 1,210 wavevectors, each with its number of equivalent wavevectors, its frequency, speed and lifetime, and their joint share: branch 2 at q = (1/11, 0, 0), ×4, 10 cm⁻¹, 2.0 km/s, 39 ps, 6.8%; branch 1 at q = (1/11, 0, 1/5), ×8, 12 cm⁻¹, 1.5 km/s, 28 ps, 5.2%; branch 1 at q = (1/11, 1/11, 1/5), ×8, 15 cm⁻¹, 1.4 km/s, 19 ps, 2.9%; branch 3 at q = (1/11, 0, 0), ×4, 20 cm⁻¹, 3.9 km/s, 4.4 ps, 2.9%; branch 1 at q = (1/11, 1/11, 0), ×4, 11 cm⁻¹, 1.6 km/s, 30 ps, 2.8%; branch 3 at q = (0, 0, 1/5), ×2, 22 cm⁻¹, 3.4 km/s, 7.4 ps, 2.4%; branch 1 at q = (1/11, 0, 0), ×4, 10 cm⁻¹, 1.8 km/s, 15 ps, 2.3%; branch 2 at q = (1/11, 0, 1/5), ×8, 17 cm⁻¹, 1.8 km/s, 5.8 ps, 1.7%. The modes nearest Γ also stand for the longer waves that the mesh misses, so their shares, and those of the lowest frequencies, depend on the mesh. The four-phonon rates are sampled at random, so the lifetime and share of a mode that is scattered mostly that way can be far off.", "It would be 81% higher without four-phonon scattering, the same with one isotope of each element, and the same by relaxation times, which treat every collision as resisting the flow. Tunnelling between modes gives 41% of it, or 0.19 W/(m K), which is left out of the shares of the heat above. Tunnelling isn't calculated again for any figure in grains, with one isotope or without four-phonon scattering. Our own correction for the longest sound waves, which phono3py's mesh samples poorly, gives 7% of the conductivity. In grains of 100 nm, whose walls scatter every phonon, it is 0.42 W/(m K), or 93% as much.", "At 600 K its phonons are strongly damped. Heat then also shifts their frequencies, which is left out, and can change the value by a third or more.", "A separate calculation of its harmonic spectrum, by frozen waves, found no imaginary mode at its own wavevectors."]}, "run_times": {"this_property": ["Drawing of randomly displaced supercells: 1 s on 4 vCPUs (AMD EPYC).", "r²SCAN single point, 70 runs: from 10 s to 35 s (both of those: 32 atoms, 12 k-points) on 16 vCPUs, summing to 19 min.", "r²SCAN single point, 74 runs: from 13 s (24 atoms, 9 k-points) to 44 s (40 atoms, 6 k-points) on 4 vCPUs (AMD EPYC), summing to 30 min.", "r²SCAN DFPT permittivity and Born charges with their ground state (8 atoms, 75 k-points, 672-point k-mesh for the field's response in a reduced basis): 4.2 min on 16 vCPUs (AMD EPYC).", "phono3py and FourPhonon, phonon Boltzmann transport with three-phonon scattering and randomly sampled four-phonon processes, after a fit of force constants to given forces (8 atoms, 1,210 three-phonon q-points): 2.9 min on 16 vCPUs (AMD EPYC).", "Together these used 9.1 vCPU-hours."]}}